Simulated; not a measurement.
{"material": "I4/mmm MoSi₂(110) on Cmcm ZrGe₂(010)", "family": "joints between two conductors", "design": {"substrate": "ZrGe2", "film": "MoSi2", "fit": 1}, "method": "One abrupt interface between two stoichiometric slabs in vacuum, at 0 K, with the film strained to the substrate. Indices are on the axes of each space group's standard setting. Each crystal was relaxed beforehand in r²SCAN+rVV10 in VASP. The learned potential PET-MAD ranked its faces and endings, and with D3 chose the arrangement, and but for magnetic metals and some other magnets set the film's thinning and inner displacements and each slab's far face, which DFT holds as they are. r²SCAN+rVV10 in our DFT code (PAW, 480 eV, dipole correction) relaxed up to 6 Å on each side of the interface, and the same atoms of each slab alone, for up to three pairs of endings. The values are those of the pair with the highest work of separation less the cost of its two cuts, which is the potential's less what the bare slabs gain in DFT.", "check_against_measurements": {"summary": "The works were compared with published values for 30 pairs. The 6 pairs of solid elements, whose values rest on estimated surface energies, were 0.27 J/m² off (root mean square), but the 24 of a metal on a carbide, nitride or boride, mostly measured as liquid drops and then raised by 28% (the median by which the solid metals' calculated surface energies exceed their liquids' measured surface tensions), were 1.3 J/m² too high on average, and their differences hardly beat predicting none (1.15 against 1.26 J/m²). The work functions of 41 faces, nearly all of elements, were 0.31 eV off, and 0.11 eV too low on average. Works between other compounds, and the distance, are unchecked. About a fifth of the library was added after this comparison: most of its magnets, ordered alloys and semimetals, every crystal of over 24 atoms, and those with Pr, Nd or a noble gas.", "properties": {"work of separation": {"bar": "missed, with an error in a change of 1.18 J/m², against a bar of 0.45 and 1.44 for predicting no change", "least_change_taken_as_resolved": "1.45 J/m²"}, "contact potential": {"bar": "missed, with an error in a change of 0.41 eV, against a bar of 0.30 and 0.82 for predicting no change", "least_change_taken_as_resolved": "0.45 eV"}}}, "warnings": ["Nothing tests how far the two crystals would react in time, or whether this interface could be grown. Other faces, endings or oxygen contents can give very different values."], "substrate": {"formula": "ZrGe2", "space_group": "Cmcm", "lattice_lengths_A": [3.81, 15.131, 3.762], "face": "(010)", "cells_in_the_ending": 1, "outer_planes_before_relaxing": "Zr, Ge at 0.7 Å, Ge at 2.5 Å", "on_the_relaxed_bare_face": "each element's outermost atom lies at a depth of 0.0 Å for Ge and 0.1 Å for Zr", "bare_work_function_eV": 3.67}, "film": {"formula": "MoSi2", "space_group": "I4/mmm", "lattice_lengths_A": [3.198, 3.198, 7.817], "face": "(110)", "cells_in_the_ending": 1, "outer_planes_before_relaxing": "MoSi₂, MoSi₂ at 2.3 Å", "on_the_relaxed_bare_face": "each element's outermost atom lies at a depth of 0.0 Å for Si and 0.1 Å for Mo", "note": "The lattice lengths are the unstrained crystal's, and the bare levels the strained film's.", "bare_work_function_eV": 4.15}, "fit": "5 cells of MoSi₂(110) on 6 of ZrGe₂(010), with [001] along [100], in 86.0 Å² and 162 atoms; the film is strained by −0.2% and −2.5% in the plane and +0.5% along its normal", "values": {"work_of_separation_J_per_m2": 3.25, "shortest_distance_across_A": 2.6, "contact_potential_eV": 0.48}, "standard_errors": {}, "definitions": {"work_of_separation_J_per_m2": "The energy to part the interface into two relaxed slabs, with the film still strained.", "shortest_distance_across_A": "The shortest distance between an atom of the substrate and one of the film.", "contact_potential_eV": "The film's work function less the substrate's, on the bare faces that join."}, "search": ["the learned potential PET-MAD, with D3's dispersion, relaxed 30 placings of 3 pairs of endings, and has a work of separation of 3.21 J/m² for this one", "ZrGe₂ ends, before relaxing and in one cell of its face, in Zr, Ge at 0.7 Å, Ge at 2.5 Å", "MoSi₂ ends, before relaxing and in one cell of its face, in MoSi₂, MoSi₂ at 2.3 Å"], "other_endings": ["in the same DFT with ZrGe₂ ending in Ge, Zr at 0.7 Å, Ge₂ at 2.9 Å, which ranks 0.40 J/m² behind: contact potential −0.17 eV and work of separation 2.78 J/m², with a bare work function of 4.31 eV for ZrGe₂ and Si–Ge nearest across (its joined cell's furthest atom, of Ge, moved 0.46 Å)", "in the same DFT with ZrGe₂ ending in Ge₂, Zr at 2.2 Å, Ge at 2.9 Å, which ranks 0.70 J/m² behind: contact potential −1.14 eV and work of separation 2.55 J/m², with a bare work function of 5.29 eV for ZrGe₂ and Si–Ge nearest across (its joined cell's furthest atom, of Ge, moved 0.23 Å)"], "bonding": "shortest distance across 2.60 Å (Si–Ge, the film's atom first); contacts within 1.17 times their covalent radii and 0.7 Å of both atoms' shortest: Si–Ge 4.7 per nm² at 2.60 Å, Si–Zr 14.0 per nm² at 2.65–2.95 Å, Mo–Ge 5.8 per nm² at 2.74–2.95 Å, Mo–Zr 9.3 per nm² at 3.18–3.30 Å", "structure": {"cell_A": [[0.0, 7.62, 0.0], [-11.287, -3.81, 0.0], [0.0, 0.0, 40.32]], "symbols": "Ge Ge Zr Ge Ge Zr Ge Ge Zr Ge Ge Zr Ge Ge Zr Ge Ge Zr Ge Ge Zr Ge Ge Zr Ge Ge Zr Ge Ge Zr Ge Ge Zr Ge Ge Zr Ge Ge Zr Ge Ge Zr Ge Ge Zr Ge Ge Zr Ge Ge Zr Ge Ge Zr Ge Ge Zr Ge Ge Zr Ge Ge Zr Ge Ge Zr Ge Ge Zr Ge Ge Zr Mo Si Si Mo Si Si Mo Si Si Mo Si Si Mo Si Si Mo Si Si Mo Si Si Mo Si Si Mo Si Si Mo Si Si Mo Si Si Mo Si Si Mo Si Si Mo Si Si Mo Si Si Mo Si Si Mo Si Si Mo Si Si Mo Si Si Mo Si Si Mo Si Si Mo Si Si Mo Si Si Mo Si Si Mo Si Si Mo Si Si Mo Si Si Mo Si Si Mo Si Si Mo Si Si", "substrate_atoms": 72, "positions_from_the_learned_potential_A": [[-6.59, 1.9, 6.92], [-4.7, 0.0, 6.94], [-4.71, 1.9, 9.23], [-6.59, -0.01, 9.72], [-4.7, 0.0, 11.57], [-6.58, 1.9, 12.3], [-6.58, 3.81, 14.48], [-4.7, 1.9, 14.49], [-4.71, 0.04, 16.65], [-6.71, 1.91, 17.56], [-4.7, 1.91, 19.09], [-6.54, 3.84, 19.75], [-6.59, -1.91, 6.92], [-4.7, 3.81, 6.94], [-4.71, 5.71, 9.23], [-6.59, 3.8, 9.72], [-4.7, 3.81, 11.57], [-6.58, -1.9, 12.3], [-6.58, -0.0, 14.48], [-4.7, 5.72, 14.49], [-4.7, 3.77, 16.65], [-6.55, -1.9, 17.39], [-4.7, 5.72, 19.25], [-6.54, -0.02, 19.75], [-2.82, 1.9, 6.92], [-0.94, 0.0, 6.94], [-0.94, 1.9, 9.23], [-2.82, -0.01, 9.72], [-0.94, 0.0, 11.57], [-2.82, 1.9, 12.3], [-2.82, 3.81, 14.48], [-0.94, 1.9, 14.49], [-0.94, -0.05, 16.64], [-2.69, 1.91, 17.56], [-0.97, 1.91, 19.9], [-2.87, 3.84, 19.75], [-2.82, 5.71, 6.92], [-0.94, 3.81, 6.94], [-0.94, 5.71, 9.23], [-2.82, 3.8, 9.72], [-0.94, 3.81, 11.57], [-2.82, 5.72, 12.3], [-2.82, -0.0, 14.48], [-0.94, 5.72, 14.49], [-0.94, 3.86, 16.64], [-2.86, 5.72, 17.4], [-0.93, 5.72, 19.21], [-2.87, -0.02, 19.75], [-10.35, -1.91, 6.92], [-8.46, 3.81, 6.94], [-8.47, -1.91, 9.23], [-10.35, 3.8, 9.72], [-8.47, 3.81, 11.57], [-10.35, -1.9, 12.3], [-10.35, -0.0, 14.48], [-8.47, -1.9, 14.49], [-8.47, 3.86, 16.64], [-10.43, -1.9, 17.46], [-8.47, -1.9, 19.2], [-10.35, 0.0, 19.64], [-10.35, 1.9, 6.92], [-8.46, 0.0, 6.94], [-8.47, 1.9, 9.23], [-10.35, -0.01, 9.72], [-8.47, 0.0, 11.57], [-10.35, 1.9, 12.3], [-10.35, 3.81, 14.48], [-8.47, 1.9, 14.49], [-8.47, -0.05, 16.64], [-10.27, 1.91, 17.46], [-8.43, 1.91, 19.9], [-10.35, 3.82, 19.64], [-0.18, 1.91, 33.31], [-0.18, 4.48, 33.4], [-0.18, 6.96, 33.4], [-2.45, 1.91, 31.12], [-0.19, 0.65, 31.15], [-0.19, 3.18, 31.15], [-0.19, 1.91, 28.88], [-0.19, 4.46, 28.88], [-0.19, 6.98, 28.88], [-2.44, 1.91, 26.62], [-0.18, 0.65, 26.62], [-0.18, 3.17, 26.62], [-0.18, 1.91, 24.33], [-0.19, 4.46, 24.32], [-0.18, 6.98, 24.32], [-2.45, 1.91, 22.22], [-0.23, 0.64, 22.07], [-0.23, 3.18, 22.07], [-9.21, 1.91, 33.31], [-9.21, 4.48, 33.4], [-9.21, -0.66, 33.4], [-0.19, 5.72, 31.12], [-9.22, 0.65, 31.15], [-9.22, 3.18, 31.15], [-9.22, 1.91, 28.88], [-9.22, 4.46, 28.88], [-9.22, -0.64, 28.88], [-0.19, 5.72, 26.61], [-9.22, 0.65, 26.62], [-9.22, 3.17, 26.62], [-9.23, 1.91, 24.33], [-9.22, 4.46, 24.32], [-9.22, -0.64, 24.32], [-0.28, 5.72, 22.06], [-9.17, 0.64, 22.07], [-9.17, 3.18, 22.07], [-6.96, -1.9, 33.31], [-6.96, 0.67, 33.4], [-6.96, 3.15, 33.4], [-9.22, -1.9, 31.12], [-6.96, 4.46, 31.15], [-6.96, -0.63, 31.15], [-6.96, -1.9, 28.88], [-6.96, 0.65, 28.88], [-6.97, 3.17, 28.88], [-9.22, -1.9, 26.61], [-6.96, 4.46, 26.65], [-6.96, -0.64, 26.65], [-6.96, -1.9, 24.39], [-6.95, 0.66, 24.41], [-6.95, 3.16, 24.41], [-9.13, -1.9, 22.06], [-6.93, 4.43, 22.3], [-6.94, -0.61, 22.3], [-4.7, 1.91, 33.31], [-4.7, 4.48, 33.4], [-4.7, -0.66, 33.4], [-6.96, 1.91, 31.12], [-4.7, 0.65, 31.15], [-4.7, 3.18, 31.15], [-4.7, 1.91, 28.88], [-4.7, 4.46, 28.88], [-4.71, -0.64, 28.88], [-6.97, 1.91, 26.62], [-4.7, 0.65, 26.62], [-4.7, 3.18, 26.62], [-4.7, 1.91, 24.37], [-4.7, 4.45, 24.32], [-4.7, -0.63, 24.32], [-6.95, 1.91, 22.22], [-4.7, 0.68, 21.94], [-4.7, 3.14, 21.95], [-2.44, 5.72, 33.31], [-2.44, 0.67, 33.4], [-2.44, 3.15, 33.4], [-4.7, 5.72, 31.12], [-2.45, 4.46, 31.15], [-2.45, -0.63, 31.15], [-2.45, 5.72, 28.88], [-2.44, 0.65, 28.88], [-2.45, 3.17, 28.88], [-4.7, 5.72, 26.61], [-2.45, 4.46, 26.65], [-2.45, -0.64, 26.65], [-2.45, 5.72, 24.39], [-2.45, 0.66, 24.41], [-2.45, 3.16, 24.41], [-4.7, 5.72, 22.05], [-2.47, 4.43, 22.3], [-2.47, -0.61, 22.3]], "relaxed_positions_A": [[-6.59, 1.9, 6.92], [-4.7, 0.0, 6.94], [-4.71, 1.9, 9.23], [-6.59, -0.01, 9.72], [-4.7, 0.0, 11.57], [-6.58, 1.9, 12.3], [-6.58, 3.81, 14.48], [-4.7, 1.9, 14.49], [-4.7, 0.04, 16.67], [-6.69, 1.9, 17.51], [-4.7, 1.91, 19.11], [-6.52, 3.83, 19.73], [-6.59, -1.91, 6.92], [-4.7, 3.81, 6.94], [-4.71, 5.71, 9.23], [-6.59, 3.8, 9.72], [-4.7, 3.81, 11.57], [-6.58, -1.9, 12.3], [-6.58, 0.0, 14.48], [-4.7, 5.72, 14.49], [-4.7, 3.77, 16.67], [-6.56, -1.91, 17.35], [-4.7, 5.72, 19.22], [-6.52, -0.02, 19.73], [-2.82, 1.9, 6.92], [-0.94, 0.0, 6.94], [-0.94, 1.9, 9.23], [-2.82, -0.01, 9.72], [-0.94, 0.0, 11.57], [-2.82, 1.9, 12.3], [-2.82, 3.81, 14.48], [-0.94, 1.9, 14.49], [-0.93, -0.05, 16.65], [-2.72, 1.91, 17.51], [-0.99, 1.91, 19.91], [-2.89, 3.83, 19.73], [-2.82, 5.71, 6.92], [-0.94, 3.81, 6.94], [-0.94, 5.71, 9.23], [-2.82, 3.8, 9.72], [-0.94, 3.81, 11.57], [-2.82, 5.72, 12.3], [-2.82, 0.0, 14.48], [-0.94, 5.72, 14.49], [-0.93, 3.86, 16.65], [-2.84, 5.72, 17.35], [-0.93, 5.72, 19.17], [-2.88, -0.02, 19.73], [-10.35, -1.91, 6.92], [-8.46, 3.81, 6.94], [-8.47, -1.91, 9.23], [-10.35, 3.8, 9.72], [-8.47, 3.81, 11.57], [-10.35, -1.9, 12.3], [-10.35, 0.0, 14.48], [-8.47, -1.9, 14.49], [-8.48, 3.86, 16.65], [-10.42, -1.9, 17.47], [-8.47, -1.9, 19.17], [-10.35, 0.0, 19.64], [-10.35, 1.9, 6.92], [-8.46, 0.0, 6.94], [-8.47, 1.9, 9.23], [-10.35, -0.01, 9.72], [-8.47, 0.0, 11.57], [-10.35, 1.9, 12.3], [-10.35, 3.81, 14.48], [-8.47, 1.9, 14.49], [-8.48, -0.05, 16.65], [-10.27, 1.9, 17.47], [-8.42, 1.91, 19.91], [-10.35, 3.81, 19.63], [-0.18, 1.91, 33.36], [-0.18, 4.48, 33.44], [-0.18, 6.96, 33.44], [-2.44, 1.91, 31.16], [-0.19, 0.64, 31.2], [-0.19, 3.17, 31.19], [-0.19, 1.91, 28.92], [-0.19, 4.46, 28.92], [-0.19, 6.98, 28.92], [-2.43, 1.91, 26.66], [-0.18, 0.65, 26.64], [-0.18, 3.17, 26.64], [-0.17, 1.91, 24.35], [-0.19, 4.47, 24.33], [-0.18, 6.97, 24.33], [-2.46, 1.91, 22.22], [-0.25, 0.64, 22.06], [-0.25, 3.17, 22.06], [-9.21, 1.91, 33.36], [-9.21, 4.48, 33.44], [-9.21, -0.66, 33.44], [-0.19, 5.72, 31.16], [-9.22, 0.64, 31.2], [-9.22, 3.17, 31.19], [-9.22, 1.91, 28.92], [-9.22, 4.46, 28.92], [-9.22, -0.64, 28.92], [-0.19, 5.72, 26.63], [-9.22, 0.65, 26.64], [-9.23, 3.17, 26.64], [-9.23, 1.91, 24.35], [-9.22, 4.47, 24.33], [-9.22, -0.65, 24.33], [-0.26, 5.72, 22.04], [-9.16, 0.64, 22.06], [-9.16, 3.18, 22.06], [-6.95, -1.9, 33.36], [-6.96, 0.67, 33.44], [-6.96, 3.15, 33.44], [-9.22, -1.9, 31.16], [-6.96, 4.45, 31.2], [-6.96, -0.64, 31.19], [-6.96, -1.9, 28.92], [-6.96, 0.65, 28.92], [-6.96, 3.17, 28.92], [-9.22, -1.9, 26.63], [-6.96, 4.46, 26.67], [-6.96, -0.64, 26.67], [-6.95, -1.9, 24.4], [-6.95, 0.66, 24.41], [-6.95, 3.15, 24.41], [-9.15, -1.9, 22.04], [-6.95, 4.43, 22.28], [-6.95, -0.61, 22.28], [-4.7, 1.91, 33.36], [-4.7, 4.48, 33.44], [-4.7, -0.66, 33.44], [-6.96, 1.91, 31.16], [-4.7, 0.64, 31.2], [-4.7, 3.17, 31.19], [-4.7, 1.91, 28.92], [-4.7, 4.46, 28.92], [-4.71, -0.64, 28.92], [-6.97, 1.91, 26.66], [-4.7, 0.65, 26.64], [-4.7, 3.17, 26.64], [-4.7, 1.91, 24.42], [-4.7, 4.45, 24.32], [-4.7, -0.63, 24.32], [-6.94, 1.91, 22.22], [-4.7, 0.67, 21.94], [-4.7, 3.14, 21.94], [-2.44, 5.72, 33.36], [-2.44, 0.67, 33.44], [-2.44, 3.15, 33.44], [-4.7, 5.72, 31.16], [-2.44, 4.45, 31.2], [-2.45, -0.64, 31.19], [-2.45, 5.72, 28.92], [-2.44, 0.65, 28.92], [-2.45, 3.17, 28.92], [-4.7, 5.72, 26.64], [-2.45, 4.46, 26.67], [-2.45, -0.64, 26.67], [-2.45, 5.72, 24.4], [-2.46, 0.66, 24.41], [-2.46, 3.15, 24.41], [-4.7, 5.72, 22.04], [-2.46, 4.42, 22.28], [-2.46, -0.61, 22.28]], "largest_force_eV_per_A": 0.052}, "run_times": ["structure search with the learned potential PET-MAD and D3 (162 atoms): 239 s on 16 vCPUs (AMD EPYC).", "r²SCAN+rVV10 relaxation of a slab in our DFT code, 7 runs (72 to 162 atoms): 58 to 799 s each on 16 vCPUs (Intel Xeon).", "r²SCAN+rVV10 single point of a slab in our DFT code, 3 runs (162 atoms): 248 to 383 s each on 60 vCPUs (AMD EPYC, Intel Xeon).", "r²SCAN+rVV10 single point of a slab in our DFT code, 4 runs (72 to 90 atoms): 123 to 197 s each on 16 vCPUs (Intel Xeon)."]}